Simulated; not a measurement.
{"material": "amorphous Al₂O₃ on InAs", "family": "amorphous insulators on silicon, germanium and other cubic channels", "design": {"channel": "InAs", "host": "Al", "guest": null, "share": 0.1, "nitrogen": 0}, "what": "one periodic stack of amorphous Al₂O₃ and InAs(001), with two interfaces", "formula": "Al74In48As40O123", "method": "A stack is periodic, with two abrupt interfaces on InAs(001), and has no native oxide, interlayer, hydrogen or fixed charge. Both of the channel's faces end in In. The insulator has just enough extra anions to take the electrons of the faces' cut bonds. The insulator was melted and quenched between the faces by the learned potential PET-MAD, with every mass set to 25 u, under restraints that keep the channel whole, its back bonds free of anions, the anions apart and the film unpolarised. Then r²SCAN relaxed it for up to about eight steps at one k-point, with the channel's inner planes held, and lined up the two sides by the potentials at their atoms. The insulator's edges are medians over 6 cells of the glass alone, which PET-MAD quenched and r²SCAN relaxed. They are from PBE0 with 1/ε∞ of exact exchange, in one snapshot of PET-MAD's zero-point and 300 K vibrations. The channel's edges are HSE06's at r²SCAN's lattice, with the valence edge raised as spin–orbit coupling raises r²SCAN's. The code is our DFT code, but for the channel's lattice and spin–orbit shift and the glass's ε∞, which are VASP's.", "check_against_measurements": {"summary": "This method failed its check, against internal photoemission from one group on 12 channels and photoemission from seven groups on silicon. Between channels, a change in the insulator's conduction edge over the channel's valence edge was 0.68 eV off (root mean square), where 0.5 was allowed and predicting no change gives 0.70. A change of insulator was 0.69 eV off for electrons, against 0.64, and 0.87 for holes, against 0.92. Without silica, both were about twice as far off as predicting no change. Against internal photoemission, the conduction edges of insulators other than silica lay 0.5 eV too low on silicon, on average, and 0.5 eV too high on germanium. Barriers for holes were 0.7 eV too high on average, and Al₂O₃'s and HfO₂'s on silicon 0.9 to 2.3 eV too high. Nine of the alloy channels weren't compared, SiGe among them. The channel's gap, which the barrier for electrons subtracts, is unchecked, as are the density, the permittivity and the bonds.", "properties": {}}, "caveats": ["The potential feels no long-range field, and it sets where the ions near the interface end up, and so the interface's dipole. Melting eight pairs again in r²SCAN moved their mean barriers by up to 0.7 eV, and the standard errors leave that out.", "A stack has a gap if r²SCAN gives it over 0.3 eV at its one k-point. The others are averaged in, and the mean is unsound if they are the majority.", "By our own rule, a cell is partly crystallised if its cations' strongest Bragg peak is over half a perfect crystal's. Glassy ones have 0.15 to 0.4 of it, and some lie between.", "The hybrid's gaps of these glasses can miss those of real films by about 2 eV either way. Silica's is 9.9 eV against a measured 8.9 (Afanas'ev and Stesmans, 2000)."], "against_photoemission": "In this design's mean, the insulator's conduction edge over the channel's valence edge is 0.14 eV above one group's measured value, and the barrier for holes is 1.06 eV above what follows from that group's gap of the insulator.", "this_stack": {"electron_barrier_ev": 3.085, "hole_barrier_ev": 3.929, "r2scan_gap_at_one_k_point_ev": 1.075}, "mean_of_all_stacks": {"electron_barrier_ev": 3.353, "hole_barrier_ev": 3.661, "percent_with_a_gap": 100.0}, "partly_crystallised": false, "strongest_bragg_peak_of_the_cations": 0.128, "mean_atom_of_the_channel_faces": {"bonds_to_insulator_anions": 2.5, "bonds_to_insulator_cations": 0.375, "bonds_along_the_face": 0.0, "share_with_under_four_bonds": 0.0}, "largest_force_left_ev_angstrom": 0.128, "quench_ps": 14.1, "structure_from_learned_potential": {"lattice_angstrom": [[12.219, 0.0, 0.0], [0.0, 12.219, 0.0], [0.0, 0.0, 32.102]], "sites_fractional": [["In", 0.0033, 0.9591, 0.4839], ["In", 0.3097, 0.2836, 0.4731], ["In", 0.0206, 0.4933, 0.4732], ["In", 0.2737, 0.7952, 0.4775], ["In", 0.496, 0.0346, 0.4941], ["In", 0.7631, 0.2558, 0.466], ["In", 0.5237, 0.5507, 0.4864], ["In", 0.7647, 0.7741, 0.469], ["As", 0.1443, 0.3724, 0.425], ["As", 0.401, 0.1336, 0.4255], ["As", 0.1314, 0.8809, 0.4255], ["As", 0.385, 0.6451, 0.4333], ["As", 0.6411, 0.404, 0.429], ["As", 0.8947, 0.1132, 0.4333], ["As", 0.6188, 0.9011, 0.4357], ["As", 0.8851, 0.6279, 0.4282], ["In", 0.0086, 0.2513, 0.3816], ["In", 0.2615, 0.0148, 0.3808], ["In", 0.0047, 0.7514, 0.38], ["In", 0.2589, 0.5111, 0.3817], ["In", 0.5176, 0.2682, 0.3806], ["In", 0.7533, 0.0046, 0.3826], ["In", 0.5096, 0.763, 0.3827], ["In", 0.7625, 0.5121, 0.3782], ["As", 0.125, 0.125, 0.333], ["As", 0.375, 0.375, 0.333], ["As", 0.125, 0.625, 0.333], ["As", 0.375, 0.875, 0.333], ["As", 0.625, 0.125, 0.333], ["As", 0.875, 0.375, 0.333], ["As", 0.625, 0.625, 0.333], ["As", 0.875, 0.875, 0.333], ["In", 0.0, 0.0, 0.2855], ["In", 0.25, 0.25, 0.2855], ["In", 0.0, 0.5, 0.2855], ["In", 0.25, 0.75, 0.2855], ["In", 0.5, 0.0, 0.2855], ["In", 0.75, 0.25, 0.2855], ["In", 0.5, 0.5, 0.2855], ["In", 0.75, 0.75, 0.2855], ["As", 0.125, 0.375, 0.2379], ["As", 0.375, 0.125, 0.2379], ["As", 0.125, 0.875, 0.2379], ["As", 0.375, 0.625, 0.2379], ["As", 0.625, 0.375, 0.2379], ["As", 0.875, 0.125, 0.2379], ["As", 0.625, 0.875, 0.2379], ["As", 0.875, 0.625, 0.2379], ["In", 0.0, 0.25, 0.1903], ["In", 0.25, 0.0, 0.1903], ["In", 0.0, 0.75, 0.1903], ["In", 0.25, 0.5, 0.1903], ["In", 0.5, 0.25, 0.1903], ["In", 0.75, 0.0, 0.1903], ["In", 0.5, 0.75, 0.1903], ["In", 0.75, 0.5, 0.1903], ["As", 0.125, 0.125, 0.1427], ["As", 0.375, 0.375, 0.1427], ["As", 0.125, 0.625, 0.1427], ["As", 0.375, 0.875, 0.1427], ["As", 0.625, 0.125, 0.1427], ["As", 0.875, 0.375, 0.1427], ["As", 0.625, 0.625, 0.1427], ["As", 0.875, 0.875, 0.1427], ["In", 0.0024, 0.9988, 0.095], ["In", 0.2449, 0.2549, 0.0961], ["In", 0.9946, 0.5052, 0.098], ["In", 0.2481, 0.746, 0.0952], ["In", 0.4986, 0.0036, 0.0985], ["In", 0.7513, 0.2444, 0.092], ["In", 0.4996, 0.4944, 0.0951], ["In", 0.7524, 0.7466, 0.0982], ["As", 0.1197, 0.3855, 0.0513], ["As", 0.3688, 0.1203, 0.0501], ["As", 0.1206, 0.868, 0.0471], ["As", 0.3563, 0.6017, 0.0504], ["As", 0.6147, 0.3664, 0.0449], ["As", 0.8758, 0.1104, 0.0448], ["As", 0.6248, 0.8738, 0.056], ["As", 0.8598, 0.6131, 0.0498], ["In", 0.9846, 0.2724, 0.0088], ["In", 0.2837, 0.9625, 0.0079], ["In", 0.9811, 0.7397, 0.0054], ["In", 0.2362, 0.4855, 0.9938], ["In", 0.5107, 0.2117, 0.0012], ["In", 0.7459, 0.9698, 0.0005], ["In", 0.4998, 0.7327, 0.0202], ["In", 0.7362, 0.4955, 0.9987], ["Al", 0.143, 0.3302, 0.7861], ["O", 0.1317, 0.6136, 0.4878], ["Al", 0.3584, 0.0236, 0.907], ["O", 0.0734, 0.8129, 0.8204], ["O", 0.4804, 0.6894, 0.5325], ["Al", 0.7021, 0.4537, 0.8018], ["O", 0.1831, 0.985, 0.8742], ["O", 0.4753, 0.4006, 0.744], ["Al", 0.0563, 0.2314, 0.6253], ["O", 0.6294, 0.1915, 0.501], ["Al", 0.3544, 0.3054, 0.7468], ["Al", 0.2209, 0.4024, 0.6851], ["O", 0.5246, 0.0501, 0.5593], ["Al", 0.814, 0.0727, 0.6178], ["Al", 0.8358, 0.3703, 0.6358], ["Al", 0.6094, 0.7211, 0.5551], ["O", 0.9461, 0.3436, 0.6025], ["O", 0.4569, 0.2015, 0.7512], ["O", 0.0156, 0.3291, 0.5115], ["Al", 0.7263, 0.1755, 0.797], ["Al", 0.6372, 0.9761, 0.5825], ["O", 0.1819, 0.1453, 0.5053], ["Al", 0.6735, 0.857, 0.9015], ["Al", 0.2326, 0.5277, 0.7655], ["Al", 0.7509, 0.6377, 0.6254], ["O", 0.0805, 0.7603, 0.7251], ["Al", 0.5197, 0.2822, 0.5147], ["O", 0.7316, 0.2953, 0.6103], ["Al", 0.4903, 0.5747, 0.6285], ["O", 0.8128, 0.679, 0.5753], ["Al", 0.8085, 0.2851, 0.9362], ["O", 0.0216, 0.4034, 0.7544], ["O", 0.6485, 0.8544, 0.556], ["O", 0.2049, 0.5532, 0.7104], ["O", 0.1664, 0.465, 0.8105], ["O", 0.1332, 0.1026, 0.6416], ["Al", 0.1837, 0.9085, 0.8274], ["O", 0.7329, 0.0886, 0.5737], ["O", 0.2889, 0.2766, 0.7997], ["Al", 0.948, 0.2642, 0.8511], ["Al", 0.4861, 0.5372, 0.7568], ["Al", 0.9923, 0.1191, 0.9287], ["O", 0.0745, 0.6293, 0.9727], ["O", 0.7209, 0.7195, 0.8239], ["O", 0.5963, 0.5463, 0.7916], ["Al", 0.3632, 0.7846, 0.9375], ["O", 0.521, 0.4986, 0.909], ["O", 0.2357, 0.208, 0.8824], ["O", 0.1808, 0.685, 0.6429], ["O", 0.4539, 0.1005, 0.9372], ["Al", 0.3404, 0.2907, 0.8521], ["Al", 0.4451, 0.8733, 0.8479], ["O", 0.9716, 0.9135, 0.6677], ["O", 0.7664, 0.4956, 0.6336], ["O", 0.7461, 0.1181, 0.6629], ["O", 0.2629, 0.3402, 0.9641], ["O", 0.2115, 0.6698, 0.7818], ["Al", 0.7721, 0.2118, 0.7022], ["O", 0.493, 0.1863, 0.6365], ["Al", 0.9162, 0.3635, 0.5477], ["O", 0.3852, 0.8335, 0.9884], ["Al", 0.2493, 0.0248, 0.6268], ["O", 0.3073, 0.6144, 0.8616], ["O", 0.608, 0.631, 0.9903], ["O", 0.5209, 0.4309, 0.6299], ["O", 0.1011, 0.6067, 0.8794], ["O", 0.0942, 0.3255, 0.6702], ["Al", 0.0501, 0.8958, 0.7117], ["O", 0.1063, 0.41, 0.896], ["O", 0.8943, 0.6018, 0.8766], ["O", 0.0218, 0.9799, 0.9385], ["O", 0.0748, 0.2437, 0.8221], ["O", 0.3496, 0.9797, 0.6644], ["O", 0.6351, 0.2514, 0.7024], ["O", 0.411, 0.1878, 0.5209], ["Al", 0.0811, 0.7193, 0.7788], ["Al", 0.4665, 0.9076, 0.6424], ["O", 0.2583, 0.4431, 0.6342], ["Al", 0.1954, 0.6919, 0.6958], ["Al", 0.8379, 0.9967, 0.7526], ["O", 0.8955, 0.499, 0.5278], ["O", 0.9804, 0.9832, 0.7477], ["O", 0.7839, 0.9333, 0.6207], ["O", 0.8107, 0.4888, 0.7723], ["Al", 0.2432, 0.3783, 0.5804], ["O", 0.6433, 0.0932, 0.8869], ["Al", 0.9166, 0.8826, 0.9247], ["O", 0.4393, 0.6014, 0.6772], ["Al", 0.8308, 0.8625, 0.6633], ["O", 0.407, 0.8827, 0.9023], ["O", 0.3106, 0.7821, 0.7093], ["O", 0.6036, 0.8915, 0.8548], ["O", 0.2513, 0.0024, 0.9462], ["O", 0.3434, 0.9457, 0.5023], ["O", 0.1377, 0.2718, 0.5834], ["O", 0.0055, 0.1322, 0.8753], ["O", 0.1722, 0.972, 0.721], ["O", 0.6243, 0.84, 0.7693], ["Al", 0.59, 0.0617, 0.9376], ["O", 0.9456, 0.409, 0.8331], ["O", 0.1327, 0.942, 0.5299], ["Al", 0.5892, 0.619, 0.9361], ["O", 0.8056, 0.2847, 0.5302], ["Al", 0.2489, 0.0334, 0.5286], ["Al", 0.9695, 0.4653, 0.8833], ["O", 0.3067, 0.8369, 0.8252], ["O", 0.6754, 0.3004, 0.9201], ["Al", 0.9436, 0.4896, 0.7877], ["Al", 0.1491, 0.9194, 0.9213], ["O", 0.3078, 0.0688, 0.5799], ["O", 0.3941, 0.9734, 0.7558], ["Al", 0.0325, 0.9909, 0.6244], ["Al", 0.7012, 0.8669, 0.8144], ["O", 0.6356, 0.9256, 0.9465], ["Al", 0.1323, 0.2633, 0.5282], ["O", 0.5838, 0.0364, 0.7163], ["O", 0.801, 0.1416, 0.75], ["Al", 0.2014, 0.4999, 0.8628], ["Al", 0.7526, 0.6249, 0.8678], ["O", 0.2432, 0.7473, 0.5472], ["Al", 0.6273, 0.8967, 0.7187], ["O", 0.6685, 0.3108, 0.7869], ["Al", 0.644, 0.4271, 0.9017], ["O", 0.6788, 0.712, 0.9047], ["Al", 0.4252, 0.3167, 0.6417], ["O", 0.7071, 0.4854, 0.856], ["Al", 0.3789, 0.7303, 0.5686], ["O", 0.988, 0.6286, 0.8013], ["Al", 0.7879, 0.0818, 0.8816], ["Al", 0.141, 0.6336, 0.5397], ["O", 0.3193, 0.4175, 0.8778], ["Al", 0.2414, 0.5784, 0.6174], ["O", 0.4557, 0.3936, 0.493], ["O", 0.5978, 0.101, 0.8013], ["O", 0.5697, 0.289, 0.5658], ["Al", 0.5683, 0.2942, 0.7467], ["Al", 0.0088, 0.3093, 0.7139], ["O", 0.8067, 0.9333, 0.8925], ["O", 0.6075, 0.6517, 0.608], ["Al", 0.1002, 0.0699, 0.7545], ["Al", 0.1179, 0.8431, 0.5707], ["O", 0.5789, 0.9922, 0.6344], ["Al", 0.3359, 0.6867, 0.8152], ["O", 0.5247, 0.8345, 0.6864], ["Al", 0.4973, 0.0676, 0.7594], ["O", 0.0042, 0.7946, 0.8991], ["Al", 0.6983, 0.2186, 0.5565], ["O", 0.0769, 0.2028, 0.741], ["Al", 0.531, 0.125, 0.8517], ["Al", 0.1773, 0.3008, 0.924], ["O", 0.4768, 0.7373, 0.8243], ["O", 0.2285, 0.382, 0.7421], ["O", 0.7744, 0.9141, 0.7127], ["Al", 0.3837, 0.5474, 0.9025], ["O", 0.8459, 0.1387, 0.9294], ["O", 0.8168, 0.1815, 0.8402], ["O", 0.7992, 0.7273, 0.6617], ["O", 0.0389, 0.7216, 0.5594], ["O", 0.875, 0.3058, 0.6872], ["O", 0.7935, 0.9685, 0.8025], ["O", 0.0695, 0.2203, 0.9524], ["O", 0.423, 0.8278, 0.6027], ["O", 0.3588, 0.2917, 0.5939], ["O", 0.4757, 0.2526, 0.8548], ["Al", 0.4304, 0.1611, 0.5784], ["O", 0.9776, 0.9, 0.585], ["Al", 0.5949, 0.1159, 0.6664], ["O", 0.1552, 0.0401, 0.8033], ["O", 0.8851, 0.8438, 0.5093], ["O", 0.6443, 0.1164, 0.9836], ["Al", 0.6345, 0.3989, 0.5968], ["Al", 0.3121, 0.9302, 0.7156], ["O", 0.6679, 0.4838, 0.5551], ["O", 0.9493, 0.1176, 0.6184], ["Al", 0.9073, 0.7899, 0.5605], ["O", 0.2671, 0.5696, 0.9383], ["O", 0.4227, 0.0288, 0.8532], ["O", 0.3743, 0.6072, 0.5978], ["O", 0.7135, 0.5217, 0.9353], ["O", 0.2392, 0.3598, 0.5245], ["Al", 0.5907, 0.6984, 0.7923], ["Al", 0.0036, 0.6972, 0.8565], ["O", 0.1634, 0.9128, 0.6158], ["O", 0.4511, 0.6749, 0.9285], ["Al", 0.1383, 0.1283, 0.8499], ["Al", 0.7747, 0.5673, 0.5392], ["Al", 0.1518, 0.6564, 0.9288], ["O", 0.8454, 0.3471, 0.9836], ["O", 0.8638, 0.8482, 0.9737], ["O", 0.3664, 0.5574, 0.7831], ["O", 0.9045, 0.3374, 0.9001], ["O", 0.2142, 0.7887, 0.9292], ["O", 0.1778, 0.5258, 0.5722], ["O", 0.3444, 0.3131, 0.688], ["Al", 0.4445, 0.7229, 0.7029], ["O", 0.518, 0.6745, 0.7446], ["O", 0.6848, 0.656, 0.51]]}, "structure_after_r2scan": {"lattice_angstrom": [[12.219, 0.0, 0.0], [0.0, 12.219, 0.0], [0.0, 0.0, 32.102]], "sites_fractional": [["In", 0.0048, 0.9611, 0.4825], ["In", 0.3048, 0.2826, 0.4689], ["In", 0.017, 0.4891, 0.4709], ["In", 0.2748, 0.7937, 0.4745], ["In", 0.497, 0.0316, 0.4917], ["In", 0.7584, 0.2528, 0.463], ["In", 0.529, 0.5422, 0.4879], ["In", 0.7637, 0.7754, 0.4666], ["As", 0.1418, 0.3726, 0.4222], ["As", 0.4011, 0.1316, 0.4233], ["As", 0.1312, 0.8805, 0.424], ["As", 0.388, 0.6395, 0.4334], ["As", 0.6405, 0.4046, 0.4279], ["As", 0.894, 0.1121, 0.4323], ["As", 0.6173, 0.8998, 0.4338], ["As", 0.8847, 0.6279, 0.4276], ["In", 0.0058, 0.2497, 0.3811], ["In", 0.2605, 0.0138, 0.3804], ["In", 0.0049, 0.751, 0.3798], ["In", 0.2609, 0.5137, 0.3819], ["In", 0.5177, 0.2685, 0.3801], ["In", 0.753, 0.004, 0.3822], ["In", 0.5082, 0.7599, 0.3827], ["In", 0.7632, 0.5132, 0.3778], ["As", 0.125, 0.125, 0.333], ["As", 0.375, 0.375, 0.333], ["As", 0.125, 0.625, 0.333], ["As", 0.375, 0.875, 0.333], ["As", 0.625, 0.125, 0.333], ["As", 0.875, 0.375, 0.333], ["As", 0.625, 0.625, 0.333], ["As", 0.875, 0.875, 0.333], ["In", 0.0, 0.0, 0.2855], ["In", 0.25, 0.25, 0.2855], ["In", 0.0, 0.5, 0.2855], ["In", 0.25, 0.75, 0.2855], ["In", 0.5, 0.0, 0.2855], ["In", 0.75, 0.25, 0.2855], ["In", 0.5, 0.5, 0.2855], ["In", 0.75, 0.75, 0.2855], ["As", 0.125, 0.375, 0.2379], ["As", 0.375, 0.125, 0.2379], ["As", 0.125, 0.875, 0.2379], ["As", 0.375, 0.625, 0.2379], ["As", 0.625, 0.375, 0.2379], ["As", 0.875, 0.125, 0.2379], ["As", 0.625, 0.875, 0.2379], ["As", 0.875, 0.625, 0.2379], ["In", 0.0, 0.25, 0.1903], ["In", 0.25, 0.0, 0.1903], ["In", 0.0, 0.75, 0.1903], ["In", 0.25, 0.5, 0.1903], ["In", 0.5, 0.25, 0.1903], ["In", 0.75, 0.0, 0.1903], ["In", 0.5, 0.75, 0.1903], ["In", 0.75, 0.5, 0.1903], ["As", 0.125, 0.125, 0.1427], ["As", 0.375, 0.375, 0.1427], ["As", 0.125, 0.625, 0.1427], ["As", 0.375, 0.875, 0.1427], ["As", 0.625, 0.125, 0.1427], ["As", 0.875, 0.375, 0.1427], ["As", 0.625, 0.625, 0.1427], ["As", 0.875, 0.875, 0.1427], ["In", 0.0001, 0.0011, 0.0937], ["In", 0.2435, 0.2557, 0.0949], ["In", 0.9921, 0.5072, 0.0965], ["In", 0.2461, 0.7476, 0.0939], ["In", 0.4971, 0.0044, 0.0972], ["In", 0.753, 0.2447, 0.0924], ["In", 0.4955, 0.499, 0.0946], ["In", 0.7487, 0.7497, 0.0969], ["As", 0.115, 0.3855, 0.0491], ["As", 0.3704, 0.1242, 0.0472], ["As", 0.1194, 0.8716, 0.0447], ["As", 0.3488, 0.5999, 0.0479], ["As", 0.6227, 0.3763, 0.0457], ["As", 0.8712, 0.1111, 0.0423], ["As", 0.6184, 0.8721, 0.0527], ["As", 0.8564, 0.6164, 0.0474], ["In", 0.9782, 0.2746, 0.005], ["In", 0.2831, 0.9669, 0.0043], ["In", 0.9769, 0.7447, 0.0031], ["In", 0.2183, 0.4927, 0.9892], ["In", 0.5239, 0.2208, 0.0046], ["In", 0.7403, 0.9684, 0.9973], ["In", 0.4918, 0.7313, 0.0165], ["In", 0.7344, 0.5021, 0.9933], ["Al", 0.1325, 0.3316, 0.7826], ["O", 0.1271, 0.6111, 0.4843], ["Al", 0.3591, 0.0181, 0.9039], ["O", 0.0605, 0.8119, 0.8151], ["O", 0.4778, 0.6908, 0.5285], ["Al", 0.6937, 0.4531, 0.7972], ["O", 0.1672, 0.985, 0.8696], ["O", 0.4646, 0.3998, 0.7398], ["Al", 0.0495, 0.2307, 0.6212], ["O", 0.623, 0.1869, 0.4967], ["Al", 0.3434, 0.3035, 0.7428], ["Al", 0.2124, 0.4011, 0.6809], ["O", 0.522, 0.0504, 0.5567], ["Al", 0.808, 0.0708, 0.6146], ["Al", 0.8279, 0.3674, 0.631], ["Al", 0.6053, 0.7251, 0.551], ["O", 0.9389, 0.3382, 0.5984], ["O", 0.4469, 0.2006, 0.7468], ["O", 0.0092, 0.3241, 0.5076], ["Al", 0.7143, 0.1743, 0.7924], ["Al", 0.6342, 0.9748, 0.5799], ["O", 0.1751, 0.1404, 0.5016], ["Al", 0.6614, 0.8585, 0.8981], ["Al", 0.2211, 0.5267, 0.7611], ["Al", 0.7469, 0.6377, 0.6213], ["O", 0.0709, 0.7564, 0.7196], ["Al", 0.5121, 0.2762, 0.5105], ["O", 0.7235, 0.2949, 0.6052], ["Al", 0.4868, 0.5748, 0.6235], ["O", 0.8107, 0.6779, 0.5716], ["Al", 0.7972, 0.2825, 0.9326], ["O", 0.0115, 0.4006, 0.7497], ["O", 0.6447, 0.8578, 0.5502], ["O", 0.1961, 0.5511, 0.7057], ["O", 0.1542, 0.4654, 0.8062], ["O", 0.1276, 0.1027, 0.6367], ["Al", 0.17, 0.907, 0.8234], ["O", 0.7291, 0.0872, 0.5701], ["O", 0.2777, 0.2766, 0.7955], ["Al", 0.9348, 0.2592, 0.845], ["Al", 0.4745, 0.5342, 0.7551], ["Al", 0.9804, 0.1183, 0.924], ["O", 0.0635, 0.6314, 0.9686], ["O", 0.7094, 0.7148, 0.8212], ["O", 0.5861, 0.5443, 0.7884], ["Al", 0.35, 0.7813, 0.9343], ["O", 0.5097, 0.4981, 0.9045], ["O", 0.2184, 0.2124, 0.8771], ["O", 0.1788, 0.6827, 0.6378], ["O", 0.4497, 0.0982, 0.9318], ["Al", 0.3271, 0.2904, 0.8484], ["Al", 0.4335, 0.8706, 0.8435], ["O", 0.9627, 0.9125, 0.6632], ["O", 0.7585, 0.4934, 0.6251], ["O", 0.738, 0.118, 0.6588], ["O", 0.2422, 0.3477, 0.9593], ["O", 0.2007, 0.6692, 0.7769], ["Al", 0.7633, 0.2107, 0.6985], ["O", 0.4864, 0.186, 0.6328], ["Al", 0.9101, 0.3587, 0.5438], ["O", 0.3763, 0.8324, 0.9845], ["Al", 0.2433, 0.0241, 0.6236], ["O", 0.2991, 0.6133, 0.8571], ["O", 0.5998, 0.6286, 0.9861], ["O", 0.5157, 0.4309, 0.6251], ["O", 0.0951, 0.6134, 0.8735], ["O", 0.0858, 0.3261, 0.6655], ["Al", 0.0405, 0.8924, 0.7072], ["O", 0.089, 0.4133, 0.8905], ["O", 0.8837, 0.5931, 0.8716], ["O", 0.0128, 0.9788, 0.9335], ["O", 0.0612, 0.2398, 0.8154], ["O", 0.3429, 0.9776, 0.6609], ["O", 0.6262, 0.2501, 0.6985], ["O", 0.4041, 0.183, 0.5179], ["Al", 0.0698, 0.7178, 0.774], ["Al", 0.4598, 0.9062, 0.639], ["O", 0.2541, 0.4404, 0.6303], ["Al", 0.1875, 0.69, 0.691], ["Al", 0.828, 0.9935, 0.749], ["O", 0.8873, 0.4942, 0.525], ["O", 0.9699, 0.9771, 0.7435], ["O", 0.7749, 0.9313, 0.6166], ["O", 0.7986, 0.4905, 0.7658], ["Al", 0.2379, 0.376, 0.5762], ["O", 0.6348, 0.0944, 0.8824], ["Al", 0.9066, 0.88, 0.9202], ["O", 0.4296, 0.6042, 0.6705], ["Al", 0.822, 0.8611, 0.6597], ["O", 0.3968, 0.8762, 0.8981], ["O", 0.3017, 0.7806, 0.705], ["O", 0.5928, 0.8895, 0.8509], ["O", 0.2486, 0.0059, 0.942], ["O", 0.3434, 0.9447, 0.4986], ["O", 0.1319, 0.2706, 0.5795], ["O", 0.9933, 0.1313, 0.8705], ["O", 0.1623, 0.9688, 0.7164], ["O", 0.616, 0.8353, 0.7655], ["Al", 0.5857, 0.0675, 0.9345], ["O", 0.9296, 0.4033, 0.8267], ["O", 0.1348, 0.9381, 0.527], ["Al", 0.5773, 0.6188, 0.9321], ["O", 0.7987, 0.2811, 0.5265], ["Al", 0.249, 0.0326, 0.5251], ["Al", 0.9503, 0.4578, 0.8774], ["O", 0.2935, 0.8356, 0.8215], ["O", 0.6618, 0.3016, 0.9194], ["Al", 0.931, 0.4874, 0.782], ["Al", 0.1446, 0.9274, 0.9185], ["O", 0.3036, 0.0659, 0.5768], ["O", 0.3853, 0.9716, 0.7515], ["Al", 0.0273, 0.9905, 0.6207], ["Al", 0.6919, 0.8619, 0.8113], ["O", 0.6286, 0.9299, 0.9431], ["Al", 0.1267, 0.2594, 0.5245], ["O", 0.5745, 0.0351, 0.7127], ["O", 0.79, 0.1381, 0.7459], ["Al", 0.189, 0.5027, 0.8586], ["Al", 0.7405, 0.6206, 0.8663], ["O", 0.2411, 0.7449, 0.5434], ["Al", 0.6179, 0.8952, 0.7155], ["O", 0.6591, 0.3101, 0.7824], ["Al", 0.6321, 0.4254, 0.8976], ["O", 0.6662, 0.7134, 0.9015], ["Al", 0.4178, 0.3166, 0.6379], ["O", 0.6962, 0.4811, 0.8517], ["Al", 0.3759, 0.7284, 0.5648], ["O", 0.9764, 0.6258, 0.796], ["Al", 0.7783, 0.0785, 0.8766], ["Al", 0.1385, 0.632, 0.5362], ["O", 0.3048, 0.4174, 0.8742], ["Al", 0.2403, 0.5754, 0.6134], ["O", 0.4502, 0.3878, 0.488], ["O", 0.5866, 0.1006, 0.7974], ["O", 0.5636, 0.2883, 0.5611], ["Al", 0.5577, 0.2939, 0.7424], ["Al", 0.9996, 0.3072, 0.7089], ["O", 0.7961, 0.9318, 0.8882], ["O", 0.6042, 0.6524, 0.6031], ["Al", 0.0878, 0.0664, 0.7499], ["Al", 0.1157, 0.8416, 0.5681], ["O", 0.5718, 0.9911, 0.6312], ["Al", 0.3237, 0.6864, 0.8109], ["O", 0.5175, 0.8321, 0.6827], ["Al", 0.4871, 0.0668, 0.7555], ["O", 0.9826, 0.786, 0.8938], ["Al", 0.6914, 0.2162, 0.5533], ["O", 0.0595, 0.1946, 0.7331], ["Al", 0.5199, 0.1239, 0.8482], ["Al", 0.1612, 0.3045, 0.9188], ["O", 0.4648, 0.7368, 0.8194], ["O", 0.2172, 0.3799, 0.7378], ["O", 0.7643, 0.9128, 0.7084], ["Al", 0.3715, 0.5466, 0.8986], ["O", 0.834, 0.1361, 0.925], ["O", 0.806, 0.1772, 0.835], ["O", 0.7941, 0.7246, 0.6584], ["O", 0.0373, 0.7202, 0.5563], ["O", 0.865, 0.3053, 0.6825], ["O", 0.7838, 0.9628, 0.7986], ["O", 0.0555, 0.2219, 0.9473], ["O", 0.4209, 0.8256, 0.5988], ["O", 0.3536, 0.2906, 0.5898], ["O", 0.4622, 0.2508, 0.8506], ["Al", 0.4252, 0.1596, 0.5754], ["O", 0.9742, 0.9009, 0.5803], ["Al", 0.5869, 0.1147, 0.6631], ["O", 0.1442, 0.0385, 0.7985], ["O", 0.8859, 0.8421, 0.5056], ["O", 0.6421, 0.1197, 0.9806], ["Al", 0.6279, 0.3996, 0.5913], ["Al", 0.3024, 0.9279, 0.7118], ["O", 0.652, 0.4847, 0.5472], ["O", 0.9427, 0.1158, 0.615], ["Al", 0.9065, 0.788, 0.5567], ["O", 0.253, 0.5747, 0.9333], ["O", 0.4133, 0.0253, 0.8495], ["O", 0.3717, 0.6024, 0.5916], ["O", 0.7045, 0.5243, 0.929], ["O", 0.2328, 0.3563, 0.5204], ["Al", 0.5802, 0.6961, 0.7884], ["Al", 0.9897, 0.6929, 0.8514], ["O", 0.158, 0.911, 0.6134], ["O", 0.4388, 0.6718, 0.9261], ["Al", 0.1259, 0.1268, 0.845], ["Al", 0.7686, 0.566, 0.536], ["Al", 0.1364, 0.6614, 0.9236], ["O", 0.8393, 0.3493, 0.9785], ["O", 0.8574, 0.8496, 0.9703], ["O", 0.3538, 0.5537, 0.7801], ["O", 0.8875, 0.3317, 0.8939], ["O", 0.2004, 0.7931, 0.9261], ["O", 0.1749, 0.5232, 0.5681], ["O", 0.3354, 0.3112, 0.6839], ["Al", 0.4357, 0.7209, 0.6988], ["O", 0.5047, 0.6702, 0.7409], ["O", 0.6833, 0.6585, 0.5069]]}, "definitions": "The barrier for holes is the channel's valence edge less the insulator's, and that for electrons is the insulator's conduction edge less the channel's. By our own rule, the glass's valence edge passes over one filled level for every 20 anions, which in oxides usually puts it 0.2 to 0.7 eV under the highest, and with nitrogen can put it further. Its conduction edge passes over up to as many empty levels that are spread over fewer than ten atoms.", "run_times": ["r²SCAN and HSE06 on the channel's crystal in our DFT code (8 atoms): 52 s on 16 vCPUs (AMD EPYC).", "melt, quench and vibrations of the glass with PET-MAD, 6 runs (125 atoms): 1,840 to 2,189 s each on 4 vCPUs (Intel Xeon).", "r²SCAN relaxation of the glass in our DFT code, 6 runs (125 atoms): 111 to 282 s each on 16 vCPUs (AMD EPYC, Intel Xeon).", "levels of the glass in our DFT code, once with HSE06 and twice with dielectric-dependent PBE0, 6 runs (125 atoms): 141 to 354 s each on 16 vCPUs (AMD EPYC, Intel Xeon).", "melt and quench of the insulator on the channel with PET-MAD, 10 runs (285 atoms): 770 to 1,747 s each on 16 vCPUs (AMD EPYC, Intel Xeon).", "r²SCAN relaxation of the stack in our DFT code, 10 runs (285 atoms): 229 to 521 s each on 16 vCPUs (AMD EPYC, Intel Xeon)."]}